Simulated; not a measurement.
{"material": "amorphous Ga₂₉Se₇₁", "family": "infrared chalcogenide glasses", "design": {"base": "Se", "second": "Ga", "second_percent": 29, "third": null, "third_percent": 0, "fourth": null, "fourth_percent": 0}, "nominal_atomic_percent": {"Ga": 29.0, "Se": 71.0}, "method": "One cell of this glass. A learned potential (a NEP) made a melt of about 100 atoms at 1400 K. The DFT code then cooled it on r²SCAN+rVV10's own forces, from 1200 to 300 K at 14 K/ps under 0.3 GPa, at Γ, with large-core PAW datasets, a cutoff of 300 eV, a smearing of 0.15 eV, steps of 10 fs and a loose convergence of the electrons. It then relaxed the atoms and the volume at 0 K, with its usual datasets. One cell's values scatter about the glass's. The load was chosen to bring six trial glasses near their measured densities when a learned potential cooled them. So fast a quench leaves more disorder than a real glass has, and the composition may really crystallise or unmix. The DFT code calculated the cells in r²SCAN+rVV10 at Γ, without spin. A cell counts as relaxed if no force is over 0.15 eV/Å. A learned potential proposes how the ions follow a strain or a field, and directions in which it slides are pinned. That can leave one cell's modulus a fifth too high. The moduli are Voigt's averages, an upper bound. Neighbours are counted within 0.4 Å of the sum of their covalent radii but not across four-membered rings, and their means are over the atoms. The mean bond length averages each kind of bond's median. The formation energy is from the elements' crystals, in the same build and at the same cutoff but on their own k-meshes, with no correction. The electrons' responses are plain r²SCAN's. ε∞ and the Born charges are by perturbation theory, on a shifted 2×2×2 mesh. The spectrum is the DFT code's, of independent electrons on a 2×2×2 mesh, with the empty bands raised by HSE06's shift. Tauc's line is fitted where α is 100,000 to 400,000 per cm. The index is at 1550 nm, from that spectrum alone. The index leaves out the defects' absorption, below the Tauc gap or under 0.25 eV in r²SCAN. From that cut up to the foot of the range of Tauc's fit, or to 0.2 eV above the cut if that is higher, ε₂ is capped by a curve of Tauc's form, (1 − cut/E)², which is scaled to meet the spectrum there, so that ε₂ falls to zero with no step. That shape is a choice. The cut, and the share of ε₂ that the cap keeps, are the whole glass's. A nearly gapless cell's index can be a fifth from the others'.", "check_against_measurements": "None of these values has been checked against measurements.", "atoms_in_the_cell": {"Ga": 30, "Se": 73}, "density_g_per_cm3": 4.436, "youngs_modulus_gpa": null, "mean_coordination": 2.893, "mean_bond_length_angstrom": 2.428, "formation_energy_ev_per_atom": -0.385, "static_dielectric_constant": 10.237, "refractive_index": 2.55, "tauc_gap_ev": 1.574, "bulk_modulus_gpa": null, "shear_modulus_gpa": null, "electronic_dielectric_constant": 6.739, "hse06_gap_between_levels_at_gamma_ev": 1.61, "failures": [], "structure_relaxed_by_dft": {"cubic_cell_side_angstrom": 14.327, "positions_angstrom": {"Ga": [[4.668, 3.53, 0.526], [2.593, 3.903, 6.987], [14.195, 5.041, 5.07], [8.915, 1.564, 2.294], [2.234, 2.386, 3.56], [10.278, 4.917, 4.044], [6.715, 8.758, 9.736], [5.659, 1.121, 12.134], [2.614, 10.213, 8.451], [5.184, 2.148, 9.059], [9.59, 7.13, 8.672], [10.645, 10.649, 0.685], [1.251, 11.662, 5.486], [0.491, 9.959, 11.48], [7.265, 2.474, 5.451], [9.853, 10.056, 8.889], [13.596, 2.374, 12.275], [1.146, 8.583, 3.29], [3.806, 5.608, 3.957], [0.097, 1.281, 5.299], [6.943, 10.136, 14.31], [10.882, 1.137, 5.297], [8.363, 0.989, 10.276], [0.926, 12.968, 9.254], [7.411, 5.589, 2.837], [11.342, 0.909, 14.18], [2.332, 1.642, 10.484], [0.627, 0.955, 0.255], [10.495, 4.018, 10.803], [5.446, 6.443, 0.473]], "Se": [[2.424, 1.64, 5.895], [4.48, 5.097, 6.17], [2.523, 12.43, 7.436], [9.427, 13.451, 2.546], [1.944, 12.034, 11.37], [4.775, 1.218, 14.272], [13.592, 5.875, 11.949], [0.536, 4.931, 7.317], [10.152, 13.242, 4.769], [8.961, 8.557, 10.609], [10.082, 12.103, 10.033], [7.263, 10.454, 2.321], [4.243, 3.408, 2.955], [7.195, 7.328, 7.701], [12.521, 0.092, 12.167], [11.446, 13.176, 1.237], [13.089, 8.622, 3.541], [12.662, 9.57, 0.092], [6.922, 1.217, 3.479], [10.847, 2.564, 3.343], [10.581, 1.62, 10.541], [9.549, 9.925, 2.632], [6.859, 7.853, 13.426], [4.298, 11.829, 1.381], [8.836, 13.36, 13.486], [10.176, 5.027, 12.923], [8.341, 0.026, 7.856], [11.126, 8.586, 7.595], [4.269, 0.18, 10.319], [9.046, 10.902, 13.155], [2.022, 8.87, 1.044], [1.498, 6.168, 3.457], [9.225, 2.051, 6.949], [7.969, 10.829, 7.289], [14.106, 13.266, 13.612], [9.586, 6.323, 2.294], [7.938, 4.779, 5.098], [7.358, 8.939, 6.01], [0.243, 9.543, 9.048], [2.029, 0.363, 2.176], [6.165, 10.955, 8.887], [12.679, 1.308, 6.809], [0.431, 0.935, 9.326], [3.81, 7.068, 9.143], [14.246, 3.059, 3.602], [13.098, 10.925, 3.207], [3.321, 3.621, 9.389], [9.604, 4.805, 8.768], [3.684, 10.616, 10.547], [13.067, 3.979, 10.565], [3.557, 5.377, 13.865], [6.932, 4.429, 0.739], [5.739, 1.292, 6.942], [13.356, 11.604, 8.872], [11.433, 6.821, 12.077], [1.66, 6.941, 10.233], [13.213, 11.756, 5.493], [2.082, 11.213, 1.025], [12.574, 10.371, 12.161], [0.399, 13.59, 3.849], [5.448, 7.125, 2.893], [2.61, 9.98, 4.615], [13.075, 2.59, 0.364], [5.233, 11.616, 13.555], [7.291, 13.604, 11.687], [9.15, 1.859, 14.228], [1.64, 2.383, 12.744], [1.735, 8.083, 12.321], [10.614, 13.381, 8.149], [6.833, 2.842, 10.75], [5.274, 7.717, 11.302], [11.968, 5.8, 5.413], [3.377, 8.399, 7.173]]}}, "notes_on_the_results": {"why_null": "Values of youngs_modulus_gpa, bulk_modulus_gpa and shear_modulus_gpa that aren't known to be sound are left out."}, "run_times": ["melt and quench on a learned NEP in LAMMPS, and an anneal on PET-MAD-S 1.6, of which only 4 hot melts are used here, 6 runs (97 to 103 atoms): 1,382 to 1,826 s each on 4 vCPUs (AMD EPYC).", "r²SCAN+rVV10 dynamics in the DFT code, for one of a quench's four stages, 16 runs (97 to 103 atoms): 178 to 384 s each on one H100.", "r²SCAN+rVV10 relaxation, 4 runs (97 to 103 atoms): 89 to 126 s each on 8 vCPUs (AMD EPYC).", "r²SCAN optical spectrum and HSE06 levels in the DFT code, 4 runs (97 to 103 atoms): 108 to 273 s each on 16 vCPUs (AMD EPYC, Intel Xeon).", "r²SCAN+rVV10 elastic constants in the DFT code, with the ions' moves proposed by the learned potential PET-MAD-S 1.6, 4 runs (97 to 103 atoms): 183 to 590 s each on 16 vCPUs (AMD EPYC, Intel Xeon).", "r²SCAN response to a field in the DFT code, 4 runs (97 to 103 atoms): 21 to 29 s each on one H100.", "r²SCAN+rVV10 force constants in the DFT code, along moves proposed by the learned potential PET-MAD-S 1.6, 4 runs (97 to 103 atoms): 173 to 212 s each on 16 vCPUs (Intel Xeon)."]}